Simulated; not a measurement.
{"formula": "K2PbNpS4", "space_group": "P2/m", "property": "magnetic ordering temperature, exchange couplings and magnons", "method": {"name": "r²SCAN+rVV10 fit to collinear orders' energies, with a classical Monte Carlo", "program": "The DFT code and UppASD 6.0.2", "known_error": "Our tests had too few crystals with such spins to give its error."}, "notes": ["These values belong to the calculated collinear order, which may well not be the real one, and another order would have others.", "The couplings are from the energies of collinear orders, with the relaxed crystal held. 16 runs were made, in cells of up to 32 atoms. The k-meshes have 12 to 27 points.", "The Curie–Weiss temperature is much rougher than an ordering temperature, and can have the wrong sign where couplings compete.", "With the same couplings, quantum spins S would have mean-field and Curie–Weiss temperatures (S + 1)/S times as large as these classical ones.", "The remaining notes are on the crystal's structure and ground state.", "A partly filled 5f shell has several states in r²SCAN, and a calculation can end in one that is up to 0.1 eV per atom above the lowest, with another gap and another ranking of the magnetic orders.", "The ground state's moments on neptunium are the spins alone, without the orbital moments that spin–orbit coupling brings. The real moments on neptunium, and their order, may be quite different, or they may vanish.", "r²SCAN puts the filled 5f levels of neptunium too high and the empty ones too low, so the real gap may be much wider than r²SCAN's.", "r²SCAN+rVV10 can choose the wrong magnetic order, or give one to a crystal that really has none."], "caution": "Some of these results are doubtful; see the notes after them.", "values": {"neel_temperature_K": null}, "structure": {"cell": {"a": 7.297, "b": 4.14, "c": 7.56, "beta": 107.89}, "sites": [["K", "1a", 0, 0, 0], ["K", "1e", 0.5, 0.5, 0], ["Pb", "1f", 0, 0.5, 0.5], ["Np", "1g", 0.5, 0, 0.5], ["S", "2m", 0.2656, 0, 0.7098], ["S", "2n", 0.2838, 0.5, 0.2948]], "relaxed_in": "r²SCAN+rVV10", "starting_structure": "a calculated one from the Alexandria database"}, "ground_state": {"method": "r²SCAN+rVV10", "program": "dft", "energy_above_hull_meV_per_atom": 0, "magnetic_order": "antiferromagnetic"}, "notes_on_the_results": {"notes": ["Because of the f moments of Np, none of the figures below is given as a value.", "They are fitted to E = −Σ J e·e over pairs of unit vectors, so a positive J favours parallel spins. There are 5 couplings, out to 8.4 Å, which take in those of longer bonds. The fit misses the energies by 0.01 meV per spin, where those energies span 8.3 meV per spin. The spins are Np 3.0 μB, by the orders' net moments. Spin–orbit coupling is left out, and the functional describes the f moments of Np badly, so what follows may be far from the truth.", "The chief couplings in meV, each with the first atom's number of such neighbours and how their spins lie: Np–Np +3.90 (2 at 4.14 Å, parallel), −0.25 (2 at 7.30 Å, opposed), +0.02 (2 at 7.56 Å, opposed), −0.14 (2 at 8.28 Å, parallel), −0.08 (4 at 8.39 Å, opposed).", "All of one atom's couplings add up to: Np +8.32 meV. In such a sum each counts as positive where it favours this order. In the model, parallel spins lie 0.78 meV per spin above this order, with the structure held.", "Cooled in UppASD, the model ends in another collinear order, 0.04 meV per spin below this order. That gain is 0.9% of the cooled state's energy. In that state the Np–Np pairs at 7.56 Å that are opposed in this order have a mean cosine of +1.00.", "In a classical Monte Carlo (UppASD) the cooled state orders at 11 K, against 32 K in mean field. That state isn't the collinear order that was calculated, but is nearly level with it and has no net moment either. In one direction its order has next to no stiffness, since its layers or chains are hardly coupled or since couplings cancel, and a lone layer or chain of such spins never quite orders. So the Monte Carlo's figure is only an estimate: the temperature at which the order spreads across the finite sample that was simulated, or across one of its layers. Whether and where the real crystal orders would depend on its anisotropy and on quantum fluctuations, which are left out. The Curie–Weiss temperature is +26 K for these classical spins."]}, "run_times": {"this_property": ["r²SCAN+rVV10 single point, 16 runs (spin-polarised): from 23 s (16 atoms, 24 k-points) to 3.1 min (32 atoms, 12 k-points) on 16 vCPUs, summing to 19 min.", "UppASD, classical Heisenberg Monte Carlo temperature scan with the model's ground state (2 spins and 12 couplings per cell, supercells of some thousands of spins): 23 s on 16 vCPUs (AMD EPYC).", "Together these used 5.3 vCPU-hours."]}}